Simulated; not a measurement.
{"formula": "Ti4SiC2", "space_group": "Cmcm", "property": "Bader charges", "method": {"name": "r²SCAN, with Bader's analysis of the density", "program": "our DFT code", "known_error": "In our tests on over 100 crystals, our DFT code's and VASP's mean charges of an element differed by 0.01 e in the median, and by about 0.3 e at most, in perchlorates, where our DFT code's match a calculation with all the electrons."}, "notes": ["Sites are numbered by element in the order of the structure's list, and are given only where an element's atoms differ by 0.05 e or more.", "A Bader charge is not an oxidation state: in a salt it's usually smaller, and in an alloy it also counts how the atoms share the space.", "Our own script averages the atoms' charges, and gives any maximum of the density on a bond between two like atoms of a non-metal or metalloid to those atoms.", "Electrons between the atoms, as in an electride, count as an atom's unless the density has a maximum there."], "values": {"mean_charges_e": {"Ti": 1.43, "Si": -1.67, "C": -2.03}, "charges_of_unlike_sites_e": {"Ti1": 1.66, "Ti2": 1.21, "Ti3": 1.43}, "mean_basin_volumes_Å3": {"Ti": 9.8, "Si": 22.4, "C": 13.5}}, "structure": {"cell": {"a": 3.14, "b": 10.388, "c": 10.898}, "sites": [["Ti", "4a", 0, 0, 0], ["Ti", "4c", 0, 0.4197, 0.25], ["Ti", "8f", 0, 0.2623, 0.6062], ["Si", "4c", 0, 0.1097, 0.25], ["C", "8f", 0, 0.365, 0.0606]], "relaxed_in": "r²SCAN", "starting_structure": "a calculated one from the Alexandria database"}, "ground_state": {"method": "r²SCAN", "program": "our DFT code", "energy_above_hull_meV_per_atom": 47, "magnetic_order": "none"}, "run_times": {"this_property": ["Our DFT code, r²SCAN single point with Bader charges (14 atoms, 576 k-points): 14 s on 16 vCPUs (AMD EPYC)."]}}